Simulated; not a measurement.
{"formula": "RbMnI3", "space_group": "P-1", "property": "magnetic ordering temperature, exchange couplings and magnons", "method": {"name": "r²SCAN+U+rVV10 (U = 1.7 eV on Mn) fit to collinear orders' energies, with a classical Monte Carlo", "program": "The DFT code and UppASD 6.0.2", "known_error": "On oxides and fluorides with a U it was mostly too low, and came within a quarter of the measured ordering temperature for 7 of 9 in our first test but only 1 of 11 in a second, where it gave 0.1 to 2 times the measured one, and it was far too high for a ferromagnetic iodide."}, "notes": ["The couplings are from the energies of collinear orders, with the relaxed crystal held. 18 runs were made, in cells of up to 20 atoms. The k-meshes have 12 to 27 points.", "The Curie–Weiss temperature is much rougher than an ordering temperature, and can have the wrong sign where couplings compete.", "A coupling's neighbours are the number of such pairs that an atom of its first site has, on average.", "With the same couplings, quantum spins S would have mean-field and Curie–Weiss temperatures (S + 1)/S times as large as these classical ones.", "With a U the couplings and magnons may still be too strong. Classical spins order too low, which can hide that in the temperature.", "The values leave out spin–orbit coupling.", "The remaining notes are on the crystal's structure and ground state.", "In our tests on five chlorides and bromides, the gap in r²SCAN with a U was up to 1.5 eV too narrow.", "With spin–orbit coupling a gap in r²SCAN+U+rVV10 is usually too narrow, so it needn't be nearer the real one than the gap without.", "r²SCAN+U+rVV10 can choose the wrong magnetic order, or give one to a crystal that really has none."], "caution": "The crystal's structure or ground state is in some doubt; see the notes after the results.", "values": {"neel_temperature_K": null, "mean_field_temperature_K": null, "curie_weiss_temperature_K": -108, "model_keeps_the_order": true, "magnon_bandwidth_meV": null, "mean_spins_with_what_they_induce_μB": {"Mn": 5.0}, "chief_couplings": [{"pair": "Mn–Mn", "distance_Å": 3.51, "neighbours": 1, "spins": "opposed", "J_meV": -27.4}, {"pair": "Mn–Mn", "distance_Å": 6.99, "neighbours": 1, "spins": "opposed", "J_meV": -0.5}]}, "structure": {"cell": {"a": 7.409, "b": 7.565, "c": 8.497, "alpha": 78.05, "beta": 87.29, "gamma": 69.56}, "sites": [["Rb", "2i", 0.2157, 0.4974, 0.2579], ["Mn", "2i", 0.366, 0.1661, 0.834], ["I", "2i", 0.1892, 0.1189, 0.5899], ["I", "2i", 0.242, 0.0157, 0.1271], ["I", "2i", 0.273, 0.5479, 0.8126]], "relaxed_in": "r²SCAN+U+rVV10 (U = 1.7 eV on Mn)", "starting_structure": "a calculated one from the Alexandria database"}, "ground_state": {"method": "r²SCAN+U+rVV10", "program": "dft", "energy_above_hull_meV_per_atom": 43, "magnetic_order": "antiferromagnetic"}, "notes_on_the_results": {"notes": ["They are fitted to E = −Σ J e·e over pairs of unit vectors, so a positive J favours parallel spins. There are 7 couplings, out to 7.5 Å, which take in those of longer bonds. Of the couplings, 5 are too small to tell from none, and taken as none. The fit misses the energies by 0.19 meV per spin, where those energies span 28 meV per spin.", "All of one atom's couplings add up to: Mn +27.9 meV. In such a sum each counts as positive where it favours this order. In the model, parallel spins lie 28 meV per spin above this order, with the structure held.", "In the model this order is stable against every small turn, so no spiral, canting or other order lies lower.", "In a classical Monte Carlo (UppASD) it is disordered even at a twenty-fifth of the 108 K of mean field, so no ordering temperature or magnons are given. Its couplings of over a twentieth of the strongest join the spins only into small groups.", "The remaining notes are on the crystal's structure and ground state.", "The crystal's relaxation moved far from the starting structure.", "Another structure of this formula, one built by analogy in space group C2/m, lies 36 meV per atom below the crystal.", "The ground state's band edges weren't searched for again with spin–orbit coupling, so its gap with that may be too wide."]}, "run_times": {"this_property": ["r²SCAN+U+rVV10 single point, 18 runs (spin-polarised): from 7 s (10 atoms, 3×3×3 k-mesh) to 32 s (20 atoms, 12 k-points) on 16 vCPUs, summing to 4.2 min.", "UppASD, classical Heisenberg Monte Carlo temperature scan with the model's ground state and spin waves (4 spins and 4 couplings per cell, supercells of some thousands of spins): 5 s on 16 vCPUs (AMD EPYC).", "Together these used 68 vCPU-minutes."]}}